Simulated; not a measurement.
{"formula": "CuMn4PaS8", "space_group": "R3m", "property": "relaxed structure and formation energy", "method": {"name": "r²SCAN", "program": "dft", "known_error": "On compounds of Pa to Cm in our tests, with or without rVV10, it missed over 50 measured formation enthalpies by 0.07 to 0.08 eV per atom and 147 volumes by 2.2% on average. Its competing phases and elements may have used any of our builds. Put on one zero, their energies agreed within 0.13 meV per atom in nine of ten, but about one magnetic run in fifty ended in another state."}, "notes": ["A learned potential took the relaxation's first steps, and DFT finished it. No distortion of lower symmetry was looked for, except any that an order of spins or orbitals brings, so the crystal may be unstable against one.", "The values with spin–orbit coupling rest on a further run, with no atom moved and the spins started along c. All the others leave it out. With Pa to Cm we haven't tested the coupling's effect on the formation energy against measurement, and it can differ much between functionals and between programs.", "The hull is built from a list of measured and predicted phases of these elements, in the same method. Most of those were relaxed by a learned potential and then loosely by DFT, which in a few left the potential's cell as it was.", "In our tests the cohesive energies of 22 transition metals missed by 0.4 eV per atom on average, and a compound carries its elements' errors in proportion.", "In our tests the cohesive energies of Th to Cm missed by up to 1 eV per atom.", "The states at the Fermi level are averaged over about 0.1 eV.", "A label such as Mn1 counts that element's sites, in the structure's order.", "Our list of phases has no other structure of this formula, so none was compared.", "Few compounds of Pa have been made, so a missing competing phase is likelier than usual.", "Protactinium has no stable isotope, so this crystal is radioactive.", "Without a U, r²SCAN can turn an insulating sulfide or selenide with moments into a metal, as r²SCAN did GaV₄S₈ in our tests, though most such metals had no gap in HSE06 either.", "r²SCAN can give a metal moments that are too large, or that the real one lacks, and can choose the wrong order."], "values": {"formation_energy_eV_per_atom": -1.109, "energy_above_hull_meV_per_atom": 37, "cohesive_energy_eV_per_atom": 4.45, "band_gap_eV": 0.0, "states_at_fermi_level_per_eV_per_atom": 0.36, "unenhanced_sommerfeld_coefficient_mJ_per_K2_per_mol_of_atoms": 0.86, "density_g_per_cm3": 4.6, "volume_Å3_per_atom": 19.89, "magnetic_order": "ferrimagnetic", "kind_of_order_is_decided_in_this_method": true, "net_moment_μB_per_formula_unit": 8.0, "formation_energy_with_spin_orbit_eV_per_atom": -1.113, "band_gap_with_spin_orbit_eV": 0.0, "states_at_fermi_level_with_spin_orbit_per_eV_per_atom": 0.36, "dimensions_of_bonding": 3, "is_polar": true, "nearest_neighbours_Å": {"Cu–S": 2.3, "Mn–S": 2.36, "Pa–S": 2.64}, "neighbours": {"Cu": "4 S (1 at 2.30 and 3 at 2.32 Å) [CuS₄ tetrahedron, angles 103 to 115°]", "Mn1": "4 S (1 at 2.36 and 3 at 2.38 Å) [MnS₄ tetrahedron, angles 102 to 116°]", "Mn2": "6 S at 2.47 to 2.53 Å [MnS₆ octahedron, angles 85 to 94°]", "Pa": "6 S (3 at 2.64 and 3 at 2.65 Å) [PaS₆ octahedron, angles 85 to 94°]", "S1": "4 Mn (1 at 2.36 and 3 at 2.47 Å)", "S2": "1 Cu at 2.30 Å and 3 Mn at 2.48 Å", "S3": "1 Cu at 2.32 Å, 2 Mn at 2.53 Å and 1 Pa at 2.64 Å", "S4": "3 Mn (1 at 2.38 and 2 at 2.52 Å) and 1 Pa at 2.65 Å"}, "shortest_distances_of_other_pairs_Å": {"Mn–Mn": 3.59, "Mn–Pa": 3.65}, "lowest_mixture_of_other_formulas": [{"formula": "MnS", "space_group": "F-43m", "share_of_atoms": 0.381, "formation_energy_eV_per_atom": -1.12, "structure_is_from": "the Materials Project"}, {"formula": "CuMn2S4", "space_group": "Fd-3m", "share_of_atoms": 0.333, "formation_energy_eV_per_atom": -0.788, "structure_is_by_analogy": true}, {"formula": "Pa2S5", "space_group": "C2/c", "share_of_atoms": 0.167, "formation_energy_eV_per_atom": -1.766, "structure_is_from": "Alexandria"}, {"formula": "CuPaS3", "space_group": "Cmcm", "share_of_atoms": 0.119, "formation_energy_eV_per_atom": -1.36, "structure_is_by_analogy": true}], "energy_above_that_mixture_meV_per_atom": 37}, "structure": {"cell": {"a": 7.281, "c": 18.197}, "sites": [["Cu", "3a", 0, 0, 0], ["Mn", "3a", 0, 0, 0.2664], ["Mn", "9b", 0.1689, 0.8311, 0.4656], ["Pa", "3a", 0, 0, 0.6339], ["S", "3a", 0, 0, 0.3963], ["S", "3a", 0, 0, 0.8736], ["S", "9b", 0.1669, 0.8331, 0.7211], ["S", "9b", 0.1694, 0.8306, 0.2091]], "relaxed_in": "r²SCAN", "before_relaxation": {"source": "a calculated one from the Alexandria database", "space_group": "R3m", "cell": {"a": 7.227, "c": 18.12}, "sites": [["Cu", "3a", 0, 0, 0], ["Mn", "3a", 0, 0, 0.2649], ["Mn", "9b", 0.1684, 0.8316, 0.4651], ["Pa", "3a", 0, 0, 0.6328], ["S", "3a", 0, 0, 0.3939], ["S", "3a", 0, 0, 0.8729], ["S", "9b", 0.1661, 0.8339, 0.7225], ["S", "9b", 0.1679, 0.8321, 0.2069]]}}, "notes_on_the_results": {"notes": ["Through its 4 S, Cu shares corners with 9 Mn and 3 Pa. Through its 4 S, Mn1 shares corners with 9 Mn (Mn–S–Mn 121 to 127°) and 3 Pa. Through its 6 S, Mn2 shares edges with 4 Mn and 2 Pa, and corners with 3 Cu and 3 Mn (Mn–S–Mn 121 to 127°). Through its 6 S, Pa shares edges with 6 Mn, and corners with 3 Cu and 3 Mn.", "The formation energy is relative to fcc Cu, antiferromagnetic δ-Mn (lower in r²SCAN than its usual form), tetragonal Pa and orthorhombic S₈.", "The MnS in the mixture lies 45 meV per atom below its usual form, which is in space group Fm-3m (COD 9008675).", "Its Fermi level lies about 0.4 eV below a gap of about 0.3 eV, with 2 holes between them for every 14 atoms."]}, "run_times": {"relaxation_and_ground_state": ["The learned potential PET-OMat, first guess at the structure, which DFT may not use (14 atoms): 7 s on 4 vCPUs (AMD EPYC).", "r²SCAN single point, 4 runs (14 atoms, spin-polarised): from 27 s (5×5×5 k-mesh, light settings) to 61 s (50 k-points) on 4 vCPUs (Intel Xeon), summing to 2.5 min.", "r²SCAN single point, 9 runs (spin-polarised): from 8 s (14 atoms, 5×5×5 k-mesh, light settings) to 53 s (28 atoms, 64 k-points, light settings) on 16 vCPUs, summing to 3.3 min.", "r²SCAN relaxation, 2 runs (14 atoms, 5×5×5 k-mesh, spin-polarised): 25 s (5 steps) and 30 s (6 steps) on 16 vCPUs (Intel Xeon).", "r²SCAN single point with band energies, 2 runs (14 atoms, 7×7×7 k-mesh, spin-polarised): 21 s (bands at 101 k-points) and 33 s (bands at 3 k-points) on 16 vCPUs.", "r²SCAN single point with density of states (14 atoms, 4×4×4 k-mesh, 8×8×8 k-mesh for the density of states, spin-polarised): 25 s on 16 vCPUs (Intel Xeon).", "r²SCAN+SOC single point with density of states (14 atoms, 4×4×4 k-mesh, 8×8×8 k-mesh for the density of states): 24 s on 16 vCPUs (AMD EPYC).", "Together these used 1.8 vCPU-hours."]}}